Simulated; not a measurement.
{"formula": "YPuS3", "space_group": "Pnma", "property": "Bader charges", "method": {"name": "r²SCAN, with Bader's analysis of the density", "program": "our DFT code", "known_error": "In our tests on over 100 crystals, our DFT code's and VASP's mean charges of an element differed by 0.01 e in the median, and by about 0.3 e at most, in perchlorates, where our DFT code's match a calculation with all the electrons."}, "notes": ["Sites are numbered by element in the order of the structure's list, and are given only where an element's atoms differ by 0.05 e or more.", "A Bader charge is not an oxidation state: in a salt it's usually smaller, and in an alloy it also counts how the atoms share the space.", "Our own script averages the atoms' charges, and gives any maximum of the density on a bond between two like atoms of a non-metal or metalloid to those atoms.", "The values leave out spin–orbit coupling.", "The remaining notes are on the crystal's structure and ground state.", "A partly filled 5f shell has several states in r²SCAN, and a calculation can end in one that is up to 0.1 eV per atom above the lowest, with another gap and another ranking of the magnetic orders.", "r²SCAN puts the filled 5f levels of plutonium too high and the empty ones too low, so the real gap may be much wider than r²SCAN's.", "The ground state's two gaps alone don't show whether spin–orbit coupling has inverted the bands.", "With spin–orbit coupling a gap in r²SCAN is usually too narrow, unless the bands are inverted, so it needn't be nearer the real one than the gap without.", "r²SCAN can choose the wrong magnetic order, or give one to a crystal that really has none."], "caution": "The crystal's structure or ground state is in some doubt; see the notes after the results.", "values": {"mean_charges_e": {"Y": 2.02, "Pu": 1.82, "S": -1.28}, "charges_of_unlike_sites_e": {"S1": -1.3, "S2": -1.24, "S3": -1.31}, "mean_basin_volumes_Å3": {"Y": 14.4, "Pu": 19.6, "S": 25.7}}, "structure": {"cell": {"a": 7.425, "b": 3.962, "c": 15.118}, "sites": [["Y", "4c", 0.2366, 0.25, 0.0407], ["Pu", "4c", 0.3669, 0.25, 0.7904], ["S", "4c", 0.1243, 0.25, 0.4331], ["S", "4c", 0.35, 0.25, 0.2185], ["S", "4c", 0.4862, 0.25, 0.6055]], "relaxed_in": "r²SCAN", "starting_structure": "a calculated one from the Alexandria database"}, "ground_state": {"method": "r²SCAN", "program": "our DFT code", "energy_above_hull_meV_per_atom": 2, "magnetic_order": "ferromagnetic", "kind_of_order_is_decided_in_this_method": false}, "notes_on_the_results": {"notes": ["The remaining notes are on the crystal's structure and ground state.", "The ground state's moments on plutonium are the spins alone, without the orbital moments that spin–orbit coupling brings. The real moments on plutonium, and their order, may be quite different, or they may vanish.", "The magnetic order is undecided, since the lowest states are too close to rank with confidence.", "The gap depends on the order: in r²SCAN and on the same k-points, another state, with opposed spins and no net moment, has a gap that is 0.13 eV wider."]}, "run_times": {"this_property": ["Our DFT code, r²SCAN single point with Bader charges (20 atoms, 100 k-points, spin-polarised): 90 s on 16 vCPUs (Intel Xeon)."]}}